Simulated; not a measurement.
{"formula": "Fe2BP3O12", "space_group": "P6_3/m", "property": "relaxed structure and ground state", "method": {"name": "optB86b-vdW", "program": "VASP 6.6.1", "in_general": "The crystal is relaxed with density functional theory in VASP, a plane-wave PAW code, using optB86b-vdW, a nonlocal van der Waals functional, with spin. DFT starts from a learned potential's guess (PET-MAD or PET-OMat) where that lies near the starting structure, and from the starting structure too where the guess goes far. A few collinear magnetic orders are tried wherever a moment survives, and the relaxation keeps the starting symmetry unless such an order lowers it. All this is at 0 K, for perfectly ordered crystals, without zero-point energy, spin–orbit coupling or a Hubbard U. VASP gives the energies, forces and stresses, and our own optimiser moves the atoms and the cell, with the stress corrected for the finite cutoff.", "caveats": ["This functional's exchange is a GGA's, which makes a magnetic insulator's gap far too narrow, or closes it. In our test rev-vdW-DF2 gave NiCl₂ 1.0 eV, where HSE06 gave 4.2."]}, "notes": ["This functional's exchange is a GGA's, which makes a magnetic insulator's gap far too narrow, or closes it. In our test rev-vdW-DF2 gave NiCl₂ 1.0 eV, where HSE06 gave 4.2."], "values": {"volume_Å3_per_atom": 11.54, "density_g_per_cm3": 3.26, "band_gap_eV": 1.3, "least_direct_gap_eV": 1.32, "magnetic_order": "antiferromagnetic", "net_spin_moment_μB_per_formula_unit": 0.0, "largest_atomic_spin_moment_μB": 3.76}, "structure": {"cell": {"a": 8.019, "c": 7.457}, "sites": [["Fe", "4f", "1/3", "2/3", 0.0469], ["B", "2a", 0, 0, 0.25], ["P", "6h", 0.3598, 0.0454, 0.25], ["O", "6h", 0.0638, 0.1932, 0.25], ["O", "6h", 0.1216, 0.5251, 0.25], ["O", "12i", 0.1667, 0.7357, 0.5794]], "relaxed_in": "optB86b-vdW", "starting_structure": "a measured one from the Crystallography Open Database", "before_relaxation": {"space_group": "P6_3/m", "cell": {"a": 8.031, "c": 7.409}, "sites": [["Fe", "4f", "1/3", "2/3", 0.0481], ["B", "2a", 0, 0, 0.25], ["P", "6h", 0.3604, 0.045, 0.25], ["O", "6h", 0.0571, 0.1904, 0.25], ["O", "6h", 0.1263, 0.5214, 0.25], ["O", "12i", 0.1624, 0.7282, 0.5797]]}}, "measured": ["Measured at an unlisted temperature: a = 8.031 Å and c = 7.409 Å (Zhang et al., Journal of Solid State Chemistry, 2010; COD 1563586). The relaxed volume is 0.3% larger. In the measured cell, the relaxed fractional coordinates put every atom within 0.06 Å of its measured place."], "notes_on_the_results": {"notes": ["Relaxed Fe₂BP₃O₁₂: space group P6_3/m, 36 atoms in the primitive cell, 11.54 Å³ per atom, 3.26 g/cm³", "Neighbours: Fe has 6 O (3 at 1.93 and 3 at 2.13 Å) [FeO₆ octahedron, uneven bonds, angles 75 to 98°]. B has 3 O at 1.37 Å. P has 4 O (2 at 1.53, 1 at 1.54 and 1 at 1.60 Å). O1 has 1 B at 1.37 Å and 1 P at 1.60 Å (B–O–P 133°). O2 has 1 P at 1.54 Å and 2 Fe at 2.13 Å. O3 has 1 P at 1.53 Å and 1 Fe at 1.93 Å (P–O–Fe 141°). The shortest Fe–Fe distance is 3.03 Å.", "Elemental Fe couldn't be calculated in optB86b-vdW, so there is no formation energy.", "Magnetism: antiferromagnetic, with no net moment. Spins are opposed in all of the Fe–Fe pairs at 3.03 Å. The spins form alternating (111) layers, 1.8 Å apart. The moments within atomic spheres, whose radii are about 0.4 of each atom's shortest bond and so grow with it, are Fe ±3.76, O3 ±0.11 μB.", "This is the lowest state found from ten collinear starts. On the structure relaxed from parallel spins, rougher runs with fewer k-points give the states these energies in meV per Fe, by the share of Fe–Fe pairs that are opposed: this order (all at 3.03 Å and none at 4.68 Å), −44; all at 3.03 Å and 1/3 at 4.68 Å, −38; all at 3.03 Å and 2/3 at 4.68 Å, −31; none at 3.03 Å and all at 4.68 Å, −27; parallel, 0. With each relaxed and with the full k-points, this state lies 44 meV per Fe below parallel spins. The list leaves out further states, from −24 up.", "Band gap (optB86b-vdW): 1.30 eV, indirect, from L to Γ. The least direct gap is 1.32 eV, at A."]}, "run_times": {"this_calculation": ["The learned potential PET-OMat, first guess at the structure, which DFT may not use (36 atoms): 12 s on 4 vCPUs (AMD EPYC).", "VASP, optB86b-vdW single point, 14 runs: from 1.7 min (36 atoms, 3×3×3 k-mesh, light settings) to 41 min (72 atoms, 24 k-points, spin-polarised, light settings) on 32 vCPUs, summing to 2.2 h.", "The learned potential PET-OMat, finite-difference Hessian to precondition DFT's relaxation, 2 runs (36 atoms): 10 to 11 s each on 4 vCPUs (Intel Xeon).", "VASP, optB86b-vdW relaxation, 2 runs (36 atoms, 3×3×3 k-mesh, spin-polarised): 11 min (3 steps) and 12 min (5 steps) on 32 vCPUs (Intel Xeon).", "VASP, optB86b-vdW single point with band energies (36 atoms, 4×4×4 k-mesh, bands at 89 k-points, spin-polarised): 46 min on 32 vCPUs (AMD EPYC).", "Together these used 108 vCPU-hours."]}}